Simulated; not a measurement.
{"formula": "V3Si", "space_group": "Pm-3n", "property": "relaxed structure and ground state", "method": {"name": "MS2", "program": "VASP 6.6.1", "in_general": "The crystal is relaxed with density functional theory in VASP, a plane-wave PAW code, using MS2, a meta-GGA functional, with spin. DFT starts from a learned potential's guess (PET-MAD or PET-OMat) where that lies near the starting structure, and from the starting structure too where the guess goes far. A few collinear magnetic orders are tried wherever a moment survives, and the relaxation keeps the starting symmetry unless such an order lowers it. All this is at 0 K, for perfectly ordered crystals, without zero-point energy, spin–orbit coupling, a Hubbard U or long-range dispersion forces. VASP gives the energies, forces and stresses, and our own optimiser moves the atoms and the cell, with the stress corrected for the finite cutoff. In our tests, runs on one structure settled in states up to 0.17 eV per atom apart, and volumes were up to 8% too small.", "caveats": ["In our tests on magnetic metals, MS2's runs in VASP on one structure settled in states up to 0.17 eV per atom apart."]}, "caution": "Some of these results are doubtful; see the notes after them.", "values": {"volume_Å3_per_atom": 12.76, "density_g_per_cm3": 5.89, "formation_energy_eV_per_atom": -0.434, "band_gap_eV": 0.0, "magnetic_order": "ferromagnetic", "net_spin_moment_μB_per_formula_unit": 0.64, "largest_atomic_spin_moment_μB": 0.15}, "structure": {"cell": {"a": 4.673}, "sites": [["V", "6c", 0.25, 0, 0.5], ["Si", "2a", 0, 0, 0]], "relaxed_in": "MS2", "starting_structure": "a measured one from the Crystallography Open Database", "before_relaxation": {"space_group": "Pm-3n", "cell": {"a": 4.732}, "sites": [["V", "6c", 0.25, 0, 0.5], ["Si", "2a", 0, 0, 0]]}}, "measured": ["Measured at an unlisted temperature: a = 4.732 Å (Kitchingman et al., Journal of Applied Crystallography 12, 473, 1979; COD 2300555). The relaxed volume is 3.7% smaller."], "notes_on_the_results": {"notes": ["Relaxed V₃Si: space group Pm-3n, 8 atoms in the primitive cell, 12.76 Å³ per atom, 5.89 g/cm³", "Neighbours: V has 10 V (2 at 2.34 and 8 at 2.86 Å) and 4 Si at 2.61 Å. Si has 12 V at 2.61 Å [icosahedron].", "Formation energy: −0.434 eV per atom, from bcc V (space group Im-3m) and Si (space group Fd-3m).", "Magnetism: undecided, since the lowest states are too close to rank with confidence. One has no moments, and the results here are for another, which is ferromagnetic, with a net moment of 0.64 μB per formula unit (μ₀M = 0.147 T). The moments within atomic spheres, whose radii are about 0.4 of each atom's shortest bond and so grow with it, are V 0.15 μB. DFT often gives a metal weak moments that the real one lacks, so these may not be real.", "This is the lowest state found from ten collinear starts. On the structure relaxed from parallel spins, rougher runs with fewer k-points give the states these energies in meV per V, by the share of V–V pairs that are opposed: parallel, 0; no moments, +3.1; all at 2.34 Å (0.2 μB on only 1/3 of the V), +3.5. With the full k-points, and relaxed only where that promised a gain, the best other state lies 3.1 meV per V higher.", "Band gap (MS2): none, so it is a metal. The density of states at the Fermi level, averaged over about 0.1 eV, is 1.32 per eV per atom. Its spin polarisation is 28%, in favour of the minority spin."]}, "run_times": {"this_calculation": ["VASP, MS2 single point, 11 runs: from 97 s (8 atoms, 256 k-points, light settings) to 28 min (8 atoms, 256 k-points, spin-polarised, light settings) on 4 vCPUs, summing to 1.9 h.", "VASP, MS2 single point, 2 runs (16 atoms, 128 k-points, spin-polarised, light settings): 7.0 to 10 min each on 16 vCPUs.", "The learned potential PET-OMat, finite-difference Hessian to precondition DFT's relaxation (8 atoms): 16 s on 4 vCPUs (Intel Xeon).", "VASP, MS2 relaxation (8 atoms, 256 k-points, spin-polarised, 3 steps): 5.4 min on 16 vCPUs (AMD EPYC).", "VASP, MS2 single point with band energies (8 atoms, 500 k-points, bands at 72 k-points, spin-polarised): 4.2 min on 16 vCPUs (Intel Xeon).", "Together these used 15 vCPU-hours."]}}